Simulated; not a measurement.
{"formula": "Pb2B2O5", "space_group": "P1", "property": "band gap under pressure", "method": {"name": "r²SCAN, from cells of slightly less and more volume with the shape and atoms relaxed, at 0 K", "program": "dft", "known_error": "In our tests of r²SCAN on nine mostly stiff crystals without moments, the gap's dE/d ln V was on average 1.0 eV from the measured one and its dE/dP 7 meV per GPa, though a soft crystal's error per GPa can be many times that."}, "notes": ["The slopes leave out spin–orbit coupling, which can change them.", "The remaining notes are on the crystal's structure and ground state.", "The gap in r²SCAN is typically 20 to 30% too narrow, by our tests.", "With spin–orbit coupling a gap in r²SCAN is usually too narrow, so it needn't be nearer the real one than the gap without."], "structure": {"cell": {"a": 6.999, "b": 7.243, "c": 7.843, "alpha": 76.39, "beta": 76.63, "gamma": 73.66}, "sites": [["Pb", "1a", 0, 0, 0], ["Pb", "1a", 0.0168, 0.0841, 0.4871], ["Pb", "1a", 0.1926, 0.5564, 0.328], ["Pb", "1a", 0.566, 0.9541, 0.8559], ["Pb", "1a", 0.6642, 0.4707, 0.6621], ["Pb", "1a", 0.7514, 0.4872, 0.1711], ["B", "1a", 0.0431, 0.6396, 0.7983], ["B", "1a", 0.1895, 0.3099, 0.6991], ["B", "1a", 0.2023, 0.3453, 0.0069], ["B", "1a", 0.4906, 0.8596, 0.3942], ["B", "1a", 0.5234, 0.1634, 0.1583], ["B", "1a", 0.53, 0.1572, 0.4825], ["O", "1a", 0.0334, 0.2586, 0.0983], ["O", "1a", 0.0455, 0.1889, 0.7305], ["O", "1a", 0.0782, 0.5215, 0.6735], ["O", "1a", 0.117, 0.562, 0.9557], ["O", "1a", 0.305, 0.266, 0.8427], ["O", "1a", 0.3255, 0.2877, 0.5236], ["O", "1a", 0.3445, 0.3235, 0.1262], ["O", "1a", 0.4699, 0.9702, 0.2272], ["O", "1a", 0.4866, 0.6675, 0.4335], ["O", "1a", 0.5153, 0.9504, 0.5223], ["O", "1a", 0.614, 0.2102, 0.2933], ["O", "1a", 0.6627, 0.1712, 0.5965], ["O", "1a", 0.6709, 0.1463, 0.9938], ["O", "1a", 0.9023, 0.4318, 0.407], ["O", "1a", 0.9314, 0.8271, 0.7695]], "relaxed_in": "r²SCAN", "starting_structure": "a calculated one from the Materials Project"}, "values": {"gap_slope_with_pressure_meV_per_GPa": -40.8, "gap_slope_with_log_volume_eV": 1.95, "least_direct_gap_slope_with_log_volume_eV": 1.75, "hydrostatic_bulk_modulus_GPa": 47.8}, "ground_state": {"method": "r²SCAN", "program": "dft", "energy_above_hull_meV_per_atom": 0, "band_gap_eV": 3.1, "band_gap_with_spin_orbit_eV": 2.96, "magnetic_order": "none"}, "notes_on_the_results": {"notes": ["With 2% less and more volume (steps of 0.02 in ln V), and the shape and atoms relaxed, the pressure changes by +1.02 and −0.90 GPa, which is a bulk modulus of 47.8 GPa. Each 1% of volume changes a by 0.34%, b by 0.40% and c by 0.29%, and the angles too.", "The r²SCAN gap changes by −38 meV when squeezed and by +40 meV when stretched, so dE/d ln V is 1.95 eV and dE/dP is −40.8 meV per GPa.", "The least direct gap changes by −36 meV when squeezed and by +34 meV when stretched, so its dE/d ln V is 1.75 eV and its dE/dP is −36.5 meV per GPa."]}, "run_times": {"this_property": ["r²SCAN relaxation in a fixed cell, 9 runs (27 atoms, 120 k-points): from 50 s (3 steps) to 2.0 min (8 steps) on 16 vCPUs (AMD EPYC), summing to 13 min.", "r²SCAN single point with band energies, 3 runs (27 atoms, 36 k-points): from 19 s (bands at 69 k-points) to 24 s (bands at 78 k-points) on 16 vCPUs (AMD EPYC), summing to 64 s.", "Together these used 3.7 vCPU-hours."]}}